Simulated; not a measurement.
{"formula": "Ag2NiF6", "space_group": "P4_2/mnm", "property": "a calculation that gave no result", "of": {"calculation": "magnetocrystalline anisotropy", "settings": {"functional": "r2SCAN", "self-consistent": false}}, "method": {"name": "magnetocrystalline anisotropy, for the crystal as relaxed in r²SCAN+U (U = 2.4 eV on Ni)", "program": "dft"}, "notes": ["The remaining notes are on the crystal's structure and ground state.", "r²SCAN+U can choose the wrong magnetic order, or give one to a crystal that really has none."], "caution": "The crystal's structure or ground state is in some doubt; see the notes after the results.", "structure": {"cell": {"a": 4.803, "c": 10.381}, "sites": [["Ag", "4e", 0, 0, 0.3365], ["Ni", "2a", 0, 0, 0], ["F", "4f", 0.2819, 0.2819, 0], ["F", "8j", 0.3067, 0.3067, 0.3503]], "relaxed_in": "r²SCAN+U (U = 2.4 eV on Ni)", "starting_structure": "a calculated one from the Alexandria database"}, "ground_state": {"method": "r²SCAN+U", "program": "dft", "energy_above_hull_meV_per_atom": 50, "magnetic_order": "ferrimagnetic", "kind_of_order_is_decided_in_this_method": false}, "notes_on_the_results": {"notes": ["The anisotropy is not settled, since the spins' response to spin–orbit coupling could not be solved.", "The remaining notes are on the crystal's structure and ground state.", "The crystal comes out as a metal with its U, which suits insulators: a U favours moments, and an order of charges or orbitals that would open a gap can be missed."]}, "run_times": {"this_calculation": ["r²SCAN single point with force-theorem magnetic anisotropy, stopped by an error (18 atoms, 216 k-points, spin-polarised): 45 s on 16 vCPUs (AMD EPYC)."]}}